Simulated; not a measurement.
{"formula": "Sc5Zr4N10", "space_group": "C2/m", "property": "relaxed structure and formation energy", "method": {"name": "r²SCAN", "program": "dft", "known_error": "On compounds other than oxides and halides in our tests, it missed measured formation enthalpies by 0.06 eV per atom and volumes by 1.6% on average. Its competing phases and elements may have used any of our builds. Put on one zero, their energies agreed within 0.13 meV per atom in nine of ten, but about one magnetic run in fifty ended in another state."}, "notes": ["A learned potential took the relaxation's first steps, and DFT finished it. No distortion of lower symmetry was looked for, except any that an order of spins or orbitals brings, so the crystal may be unstable against one.", "The hull is built from a list of measured and predicted phases of these elements, in the same method. Most of those were relaxed by a learned potential and then loosely by DFT, which in a few left the potential's cell as it was.", "In our tests the cohesive energies of 22 transition metals missed by 0.4 eV per atom on average, and a compound carries its elements' errors in proportion.", "The states at the Fermi level are averaged over about 0.1 eV.", "A label such as Sc1 counts that element's sites, in the structure's order.", "The formation energy is relative to hcp Sc (ferromagnetic in r²SCAN, unlike the real metal; the moments lower that metal by about 40 meV per Sc atom), ω-Zr (lower in r²SCAN than its usual form) and N₂ molecules.", "Our list of phases has no other structure of this formula, so none was compared.", "The relaxed crystal is itself among the listed phases, one from the Materials Project."], "values": {"formation_energy_eV_per_atom": -1.996, "energy_above_hull_meV_per_atom": 45, "cohesive_energy_eV_per_atom": 6.77, "band_gap_eV": 0.0, "states_at_fermi_level_per_eV_per_atom": 0.12, "unenhanced_sommerfeld_coefficient_mJ_per_K2_per_mol_of_atoms": 0.28, "density_g_per_cm3": 5.25, "volume_Å3_per_atom": 12.15, "magnetic_order": "none", "dimensions_of_bonding": 3, "is_polar": false, "nearest_neighbours_Å": {"Sc–N": 2.15, "Zr–N": 2.15}, "neighbours": {"Sc1": "6 N (2 at 2.24, 2 at 2.26 and 2 at 2.29 Å), 10 Sc (4 at 3.17, 4 at 3.19 and 2 at 3.22 Å) and 2 Zr at 3.24 Å [ScN₆ octahedron]", "Sc2": "6 N at 2.15 to 2.33 Å, 9 Sc at 3.15 to 3.22 Å and 3 Zr (2 at 3.26 and 1 at 3.28 Å) [ScN₆ octahedron]", "Sc3": "6 N (2 at 2.24, 3 at 2.28 and 1 at 2.30 Å), 5 Zr (2 at 3.16, 2 at 3.20 and 1 at 3.29 Å) and 6 Sc at 3.18 to 3.22 Å [ScN₆ octahedron, angles 86 to 98°]", "Zr1": "6 N at 2.15 to 2.34 Å, 4 Zr (1 at 3.14, 1 at 3.16 and 2 at 3.23 Å) and 6 Sc at 3.16 to 3.29 Å [ZrN₆ octahedron, angles 84 to 95°]", "Zr2": "6 N at 2.21 to 2.29 Å, 6 Zr at 3.14 to 3.23 Å and 3 Sc (2 at 3.20 and 1 at 3.28 Å) [ZrN₆ octahedron, angles 85 to 98°]", "N1": "6 Sc (4 at 2.24 and 2 at 2.28 Å)", "N2": "4 Zr (2 at 2.19 and 2 at 2.26 Å)", "N3": "2 Zr at 2.22 and 2.27 Å and 4 Sc (2 at 2.24, 1 at 2.29 and 1 at 2.33 Å)", "N4": "5 Sc at 2.24 to 2.28 Å and 1 Zr at 2.34 Å", "N5": "4 Zr (1 at 2.15, 1 at 2.21 and 2 at 2.25 Å) and 1 Sc at 2.30 Å", "N6": "2 Sc at 2.15 and 2.28 Å and 3 Zr (2 at 2.25 and 1 at 2.29 Å)"}, "lowest_mixture_of_other_formulas": [{"formula": "Sc5ZrN6", "space_group": "C2/m", "share_of_atoms": 0.632, "formation_energy_eV_per_atom": -2.178, "structure_is_from": "Alexandria"}, {"formula": "Zr3N4", "space_group": "Pnma", "share_of_atoms": 0.368, "formation_energy_eV_per_atom": -1.806, "structure_is_from": "the Materials Project"}], "energy_above_that_mixture_meV_per_atom": 45}, "structure": {"cell": {"a": 10.162, "b": 4.477, "c": 10.151, "beta": 90.08}, "sites": [["Sc", "2a", 0, 0, 0], ["Sc", "4i", 0.302, 0, 0.0963], ["Sc", "4i", 0.3998, 0, 0.7992], ["Zr", "4i", 0.0931, 0, 0.6952], ["Zr", "4i", 0.1999, 0, 0.4029], ["N", "2b", 0, 0.5, 0], ["N", "2c", 0, 0, 0.5], ["N", "4i", 0.0995, 0, 0.2029], ["N", "4i", 0.199, 0, 0.9003], ["N", "4i", 0.2837, 0, 0.6041], ["N", "4i", 0.3939, 0, 0.2875]], "relaxed_in": "r²SCAN", "before_relaxation": {"source": "a calculated one from the Materials Project", "space_group": "C2/m", "cell": {"a": 10.18, "b": 4.485, "c": 10.162, "beta": 90.08}, "sites": [["Sc", "2a", 0, 0, 0], ["Sc", "4i", 0.3016, 0, 0.0964], ["Sc", "4i", 0.4004, 0, 0.7988], ["Zr", "4i", 0.0937, 0, 0.6952], ["Zr", "4i", 0.1993, 0, 0.4031], ["N", "2b", 0, 0.5, 0], ["N", "2c", 0, 0, 0.5], ["N", "4i", 0.0989, 0, 0.2033], ["N", "4i", 0.1992, 0, 0.9], ["N", "4i", 0.2838, 0, 0.6038], ["N", "4i", 0.3932, 0, 0.2879]]}}, "notes_on_the_results": {"notes": ["Through its 6 N, Sc1 shares edges with 10 Sc and 2 Zr, and corners with 4 Sc (Sc–N–Sc 180°) and 2 Zr. Through its 6 N, Sc2 shares edges with 9 Sc and 3 Zr, and corners with 3 Sc (Sc–N–Sc 178 to 180°) and 2 Zr. Through its 6 N, Sc3 shares edges with 6 Sc and 5 Zr, and corners with 4 Sc (Sc–N–Sc 179 to 180°) and 2 Zr. Through its 6 N, Zr1 shares edges with 6 Sc and 4 Zr, and corners with 2 Sc and 3 Zr (Zr–N–Zr 169 to 180°). Through its 6 N, Zr2 shares edges with 3 Sc and 6 Zr, and corners with 3 Sc and 3 Zr (Zr–N–Zr 171 to 180°).", "No lower state came from starting with parallel spins."]}, "run_times": {"relaxation_and_ground_state": ["r²SCAN single point (19 atoms, 50 k-points, spin-polarised): 21 s on 4 vCPUs (AMD EPYC).", "r²SCAN single point, 4 runs (19 atoms): from 8 s (160 k-points, light settings) to 16 s (384 k-points) on 16 vCPUs (AMD EPYC), summing to 43 s.", "r²SCAN relaxation, 2 runs (19 atoms, 5 steps): 11 s (160 k-points) and 26 s (384 k-points) on 16 vCPUs (AMD EPYC).", "r²SCAN single point with band energies (19 atoms, 192 k-points, bands at 277 k-points): 28 s on 16 vCPUs (AMD EPYC).", "Together these used 30 vCPU-minutes."]}}